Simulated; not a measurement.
{"formula": "Ca4NdO(BO3)3", "space_group": "Cm", "property": "relaxed structure and formation energy", "method": {"name": "r²SCAN", "program": "our DFT code", "known_error": "On compounds of trivalent lanthanides with 4f in the core in our tests, it missed measured volumes by 1.5% and five formation enthalpies by 0.1 eV per atom on average. Its competing phases and elements may have used any of our builds. Put on one zero, their energies agreed within 0.13 meV per atom in nine of ten, but about one magnetic run in fifty ended in another state."}, "notes": ["A learned potential took the relaxation's first steps, and DFT finished it. No distortion of lower symmetry was looked for, except any that an order of spins or orbitals brings, so the crystal may be unstable against one.", "The hull is built from a list of measured and predicted phases of these elements, in the same method. Most of those were relaxed by a learned potential and then loosely by DFT, which in a few left the potential's cell as it was.", "A label such as Ca1 counts that element's sites, in the structure's order.", "Our list of phases has no other structure of this formula, so none was compared.", "The relaxed crystal is itself among the listed phases, one from the Materials Project.", "Nd is calculated as trivalent, with its 4f electrons held in the core, so their moment and levels are left out. Its PAW file is pslibrary's, regenerated with an added f projector that was set by agreement with VASP.", "Holding 4f in the core leaves false steps in formation energy from one lanthanide to the next. In our tests against measurement, and relative to La₂O₃, the sesquioxides in plain r²SCAN are bound too weakly by 0.4 eV for each Pr, 0.25 for Nd and 0.1 for Sm, and too strongly by up to 0.1 for Tb to Er and 0.2 for Tm. Gd's and Lu's, with 4f in the valence, are 0.15 and 0.2 too weak on that scale. The steps are smaller in alloys. The energy above the hull mostly cancels these steps. A frozen 4f shell overstates the lanthanides' contraction. In our r²SCAN tests against measured cells, insulators' volumes were typically 2% too large with Pr or Nd and 1 to 2% too small with Dy to Tm, against 0.5% too large with Y, La or Lu.", "The gap in r²SCAN is usually too narrow, but the 4f levels that are left out, above all Pr's and Tb's, can really lie inside a wide gap, and make the real one narrower still."], "values": {"formation_energy_eV_per_atom": -3.206, "energy_above_hull_meV_per_atom": 0, "band_gap_eV": 5.02, "gap_is_direct": true, "least_direct_gap_eV": 5.02, "density_g_per_cm3": 3.6, "volume_Å3_per_atom": 12.74, "magnetic_order_without_4f_moments": "none", "dimensions_of_bonding": 3, "is_polar": true, "nearest_neighbours_Å": {"B–O": 1.37, "Nd–O": 2.29, "Ca–O": 2.3}, "neighbours": {"Ca1": "6 O at 2.30 to 2.40 Å [CaO₆ octahedron, angles 80 to 100°]", "Ca2": "8 O (6 at 2.32 to 2.59 and 2 at 2.92 to 2.95 Å)", "Nd": "6 O at 2.29 to 2.49 Å [NdO₆ octahedron, angles 75 to 104°; 2 more O at 3.14 Å]", "B1 and B2": "3 O at 1.37 to 1.39 Å", "O1": "2 Nd at 2.29 and 2.30 Å and 2 Ca at 2.30 Å", "O2": "1 B at 1.38 Å and 2 Nd at 2.41 and 2.49 Å", "O3 and O4": "1 B at 1.38 Å and 3 Ca at 2.32 to 2.50 Å", "O5": "1 B at 1.37 Å and 4 Ca (3 at 2.33 to 2.59 and 1 at 2.92 Å)", "O6": "1 B at 1.39 Å, 2 Ca at 2.34 and 2.35 Å and 1 Nd at 2.46 Å"}, "shortest_distances_of_other_pairs_Å": {"Ca–B": 2.75, "Ca–Ca": 3.57, "Nd–Nd": 3.6, "Ca–Nd": 3.8}, "lowest_mixture_of_other_formulas": [{"formula": "Ca3(BO3)2", "space_group": "R-3c", "share_of_atoms": 0.815, "formation_energy_eV_per_atom": -3.146, "structure_is_from": "the Materials Project"}, {"formula": "Nd2O3", "space_group": "Ia-3", "share_of_atoms": 0.093, "formation_energy_eV_per_atom": -3.616, "structure_is_from": "the Materials Project"}, {"formula": "NdBO3", "space_group": "Pnma", "share_of_atoms": 0.093, "formation_energy_eV_per_atom": -3.294, "structure_is_from": "the Materials Project"}], "energy_above_that_mixture_meV_per_atom": -3}, "structure": {"cell": {"a": 8.12, "b": 15.993, "c": 3.601, "beta": 101.4}, "sites": [["Ca", "4b", 0, 0.1135, 0], ["Ca", "4b", 0.1264, 0.3181, 0.3342], ["Nd", "2a", 0.3559, 0, 0.6678], ["B", "2a", 0.7382, 0, 0.3747], ["B", "4b", 0.3117, 0.1949, 0.7568], ["O", "2a", 0.1774, 0, 0.0864], ["O", "2a", 0.5651, 0, 0.2768], ["O", "4b", 0.1571, 0.1697, 0.5582], ["O", "4b", 0.3237, 0.4251, 0.4234], ["O", "4b", 0.3252, 0.2696, 0.9485], ["O", "4b", 0.4524, 0.1456, 0.7584]], "relaxed_in": "r²SCAN", "before_relaxation": {"source": "a calculated one from the Materials Project", "space_group": "Cm", "cell": {"a": 8.186, "b": 16.181, "c": 3.631, "beta": 101.49}, "sites": [["Ca", "4b", 0, 0.1133, 0], ["Ca", "4b", 0.1232, 0.3183, 0.328], ["Nd", "2a", 0.3577, 0, 0.6698], ["B", "2a", 0.7366, 0, 0.3737], ["B", "4b", 0.3098, 0.195, 0.7537], ["O", "2a", 0.181, 0, 0.0887], ["O", "2a", 0.5636, 0, 0.2779], ["O", "4b", 0.1533, 0.1712, 0.5577], ["O", "4b", 0.3217, 0.4253, 0.4212], ["O", "4b", 0.3264, 0.2692, 0.9469], ["O", "4b", 0.4487, 0.1448, 0.7527]]}}, "notes_on_the_results": {"notes": ["Through its 6 O, Ca1 shares edges with 5 Ca, and corners with 2 Ca (Ca–O–Ca 104 to 122°), 2 Nd and 5 B. Through its 8 O, Ca2 shares edges with 5 Ca, 2 Nd and 3 B, and corners with 6 Ca and 2 B. Through its 6 O, Nd shares edges with 4 Ca and 2 Nd, and corners with 4 Ca and 4 B. Through its 3 O, B1 shares edges with 2 Ca, and corners with 4 Ca and 2 Nd. Through its 3 O, B2 shares edges with 2 Ca, and corners with 5 Ca and 1 Nd.", "The formation energy is relative to fcc Ca, double hcp Nd, α-rhombohedral B and O₂ molecules.", "No moments survive from a start with parallel spins.", "The band gap is direct, at Γ."]}, "run_times": {"relaxation_and_ground_state": ["The learned potential PET-OMat, first guess at the structure, which DFT may not use (18 atoms): 10 s on 4 vCPUs (AMD EPYC).", "Our DFT code, r²SCAN single point, 2 runs (18 atoms): 18 s (48 k-points, spin-polarised) and 53 s (192 k-points) on 4 vCPUs.", "Our DFT code, r²SCAN relaxation (18 atoms, 48 k-points, 6 steps): 28 s on 4 vCPUs (Intel Xeon 6975P-C).", "Our DFT code, r²SCAN single point with band energies (18 atoms, 48 k-points, bands at 94 k-points): 24 s on 16 vCPUs (Intel Xeon).", "Our DFT code, r²SCAN single point with band energies (18 atoms, 48 k-points, bands at 20 k-points): 38 s on 4 vCPUs (Intel Xeon).", "Together these used 16 vCPU-minutes."]}}